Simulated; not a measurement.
{"formula": "PbN2I2", "space_group": "C2/m", "property": "orbital make-up of the electronic states", "method": {"name": "r²SCAN+rVV10, with Löwdin's projections of the states", "program": "our DFT code", "known_error": "In our tests on 61 crystals, our DFT code and VASP agreed within 0.05 eV on a centre and 1 point on a share nine times in ten, but another choice of orbitals often changes a share by 10 to 60% of itself, and typically moves a centre by 0.1 eV, or by 0.3 for an early metal's d and 0.7 for a metal's p."}, "notes": ["Our DFT code projects the states on free atoms' orbitals, made orthogonal by Löwdin's method, and our own script averages over energy, so counts and shares are approximate.", "A shell's centre is the mean energy of the middle 80% of its filled states, over all its element's atoms, and its marks are the means around their 10% and 90% points. Its count includes its share of the bonds, so a formally empty shell has one too.", "Energies are from the valence-band top, and states are counted down to −12 eV, or −17 for Pb 6s. A shell may have gaps between its marks, so its centre is a mean and needn't be a level. Weight in a distant band can pull a mark far out, and the centre too.", "The shares of the highest filled and the lowest empty state are means over any states that are degenerate with them. Those within 0.3 eV can differ, since a flatter band nearby can outweigh that state.", "The rest of the states lies in shells that aren't named, such as most elements' outer s, or in no orbital, as between the atoms.", "These states are calculated without spin–orbit coupling, which would split I 5p and Pb 6p.", "The remaining notes are on the crystal's structure and ground state.", "Without spin–orbit coupling, the gap in r²SCAN+rVV10 of a halide of Tl or Pb is typically about 10% too narrow.", "With spin–orbit coupling a gap in r²SCAN+rVV10 is usually too narrow, so it needn't be nearer the real one than the gap without."], "caution": "Some of these results are doubtful; see the notes after them.", "values": {"filled_shells": {"Pb 6s": {"electrons_per_atom": 2.0, "centre_eV": -6.68, "lower_mark_eV": -8.3, "upper_mark_eV": -1.1}, "Pb 6p": {"electrons_per_atom": 1.6, "centre_eV": -2.85, "lower_mark_eV": -10.3, "upper_mark_eV": -1.4}, "N 2p": {"electrons_per_atom": 3.0, "centre_eV": -5.34, "lower_mark_eV": -7.1, "upper_mark_eV": -4.1}, "I 5p": {"electrons_per_atom": 5.2, "centre_eV": -1.3, "lower_mark_eV": -2.8, "upper_mark_eV": -0.3}}, "shares_within_0.3_eV_of_the_valence_band_top_percent": {"I 5p": 84, "Pb 6s": 14, "the rest": 1}, "shares_within_0.3_eV_of_the_conduction_band_bottom_percent": {"Pb 6p": 77, "I 5p": 8, "the rest": 14}, "shares_of_the_highest_filled_state_percent": {"I 5p": 84, "Pb 6s": 15, "the rest": 1}, "shares_of_the_lowest_empty_state_percent": {"Pb 6p": 79, "I 5p": 5, "the rest": 16}}, "structure": {"cell": {"a": 7.828, "b": 4.553, "c": 9.956, "beta": 91.01}, "sites": [["Pb", "2a", 0, 0, 0], ["N", "4i", 0.069, 0, 0.51], ["I", "4i", 0.3386, 0, 0.1905]], "relaxed_in": "r²SCAN+rVV10", "starting_structure": "a calculated one from the Alexandria database"}, "ground_state": {"method": "r²SCAN+rVV10", "program": "our DFT code", "energy_above_hull_meV_per_atom": 16, "magnetic_order": "none"}, "notes_on_the_results": {"notes": ["What a shell has below the lowest energy that is counted, as in the 2s bands of N, O and F, is left out, so its count can be short. That limit may run through a band here, so the marks and centres of Pb 6p may depend on it.", "The remaining notes are on the crystal's structure and ground state.", "The crystal's relaxation moved far from the starting structure."]}, "run_times": {"this_property": ["Our DFT code, r²SCAN+rVV10 single point with density of states (5 atoms, 147 k-points, 1,176-point k-mesh for the density of states): 16 s on 16 vCPUs (Intel Xeon)."]}}